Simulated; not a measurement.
{"formula": "AgWSbO6", "space_group": "P-31c", "property": "elastic stiffness", "method": {"name": "r²SCAN, from the stresses under strains of about 1% with the atoms relaxed, at 0 K", "program": "dft", "known_error": "In our tests of r²SCAN on semiconductors and insulators without moments, the bulk modulus was typically 6% from the measured one (167 crystals), and the shear modulus 4%, mostly too high (57)."}, "notes": ["The constants are the independent ones, in Voigt's notation, with x along a and y in the plane of a and b.", "The first three moduli are a polycrystal's, as Hill's means of Reuss's and Voigt's bounds, and they give the sound speeds and the Debye temperature. The hydrostatic bulk modulus is a single crystal's, in the limit of zero pressure. The minimum conductivity is Cahill's estimate of what vibrations alone would carry in the same solid fully disordered, at high temperature, and isn't the crystal's.", "An elastically stable crystal can still have unstable vibrations.", "The values leave out spin–orbit coupling.", "The remaining notes are on the crystal's structure and ground state.", "r²SCAN puts Cu's and Ag's filled d levels too high, so such a compound's gap is typically 0.8 to 1.5 eV too narrow, and can close."], "caution": "Some of these results are doubtful; see the notes after them.", "values": {"bulk_modulus_GPa": 79.8, "shear_modulus_GPa": 24.9, "young_modulus_GPa": 67.7, "poisson_ratio": 0.36, "elastically_stable": true, "elastic_constants_GPa": {"C11": 219, "C12": 141, "C13": 34.7, "C33": 61.5, "C44": 10.7, "C15": 0.2}, "density_g_per_cm3": 6.97, "hydrostatic_bulk_modulus_GPa": 57.3, "bulk_modulus_bounds_GPa": [57.3, 102], "shear_modulus_bounds_GPa": [18.6, 31.2], "universal_anisotropy_index": 4.2, "bulk_over_shear_modulus": 3.2, "young_moduli_along_x_y_z_GPa": [125, 125, 54.8], "linear_compressibilities_along_x_y_z_per_TPa": [1.36, 1.36, 14.7], "longitudinal_sound_speed_km_per_s": 4.03, "transverse_sound_speed_km_per_s": 1.89, "mean_sound_speed_km_per_s": 2.13, "debye_temperature_K": 266, "minimum_lattice_thermal_conductivity_W_per_m_K": 0.77}, "structure": {"cell": {"a": 5.274, "c": 10.08}, "sites": [["Ag", "2b", 0, 0, 0], ["W", "2c", "1/3", "2/3", 0.25], ["Sb", "2d", "2/3", "1/3", 0.25], ["O", "12i", 0.0087, 0.3894, 0.1432]], "relaxed_in": "r²SCAN", "starting_structure": "a calculated one from the Alexandria database"}, "ground_state": {"method": "r²SCAN", "program": "dft", "energy_above_hull_meV_per_atom": 109, "magnetic_order": "none"}, "notes_on_the_results": {"notes": ["The crystal is so anisotropic that its polycrystal's moduli are only a rough guide."]}, "run_times": {"this_property": ["r²SCAN relaxation in a fixed cell for the elastic constants, 5 runs (18 atoms, 256 k-points): from 8 s (1 step) to 38 s (6 steps) on 16 vCPUs, summing to 2.2 min."]}}